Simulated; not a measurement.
{"material": "amorphous AlN", "defect": "interstitial Na", "method": "These results are calculated by density functional theory, in the hybrid HSE06 unless a key names another functional. The film is modelled by 6 periodic cells, with no surface, which were chosen from 12 for a low energy and a wide gap. First the learned potential PET-MAD-S 1.6 quenched them from the melt at about 100 K/ps, with springs to keep hot anions from pairing. r²SCAN then aged each by keeping whichever of over 100 local disturbances lowered it, and r²SCAN+rVV10 relaxed it to zero stress. Plain r²SCAN then relaxed its atoms once more. Each site is a random hollow of a cell. The film only relaxes about the defect, and isn't melted or annealed with it, so an impurity that was there during growth may be bonded otherwise. The search can move the defect by a bond or more, and to another place at each charge. Our plane-wave PAW DFT code relaxed each charge at fixed volume and spin, first in r²SCAN (500 eV) from distorted starts and from the neighbouring charges' structures, and then in HSE06 (450 eV) from the best of those, at the k-point (¼, ¼, ¼), with Γ too for the band edges. Spin–orbit coupling and zero-point motion are left out. Charged cells have Kumagai and Oba's correction, and vertical levels that of Gake et al., both in our own code, with the film's dielectric constants from perturbation theory in r²SCAN, at Γ in one to three of its cells.", "known_error": "In our tests, mostly on vacancies, H and main-group guests in oxides and nitrides, a site's thermodynamic level in HSE06 moved by 0.05 eV in VASP at the same structures (root mean square), by 0.2 in a cell four times as large, and by 0.2 with 60% more starts, which moved a mean of six sites by 0.1. Most hardly moved, and a few by 1 eV or more. Those starts moved HSE06's vertical levels by 0.4 eV, and formation energies in both HSE06 and r²SCAN by 0.2, apart from two sites in Si₃N₄. Where we compared them, HSE06's gaps of such cells lay from about 1.5 eV under measured ones (SiO₂ and AlN) to about 1 over (Nb₂O₅), so whether a level near an edge is in a real film's gap isn't settled.", "check_against_measurements": "We found no measured level of an identified defect in an amorphous nitride. In HSE06, eleven vertical levels in amorphous oxides were 0.9 eV from measured absorption, photoemission and detrapping energies (root mean square), which misses our bar of 0.6, though an absorption also has the attraction that these leave out. The error in a change was 1.2 eV, against 2.1 for predicting none. HSE06's thermodynamic levels in two silicate glasses failed against redox potentials in melts: under 80% of pairs were in order, and changes were worse than predicting none. A melt compensates each charge and these cells don't, and the errors follow the defect's charge, by about 1 eV for each unit.", "definitions": "A level is the Fermi level at which two relaxed charges are equal in energy, whatever barrier lies between them. A vertical level keeps the atoms of its first charge, and has no attraction between electron and hole. Each method's edges are its own highest filled and lowest empty levels of the same cell with nothing added. They can be tail states, and they and the film's own traps can lie on the miscoordinated atoms that a fast quench leaves. U is the level at which a charge gains an electron less that at which it loses one. It is given only at sites where every carrier is on or beside the defect, and the spin on the Na changes in both steps with no bond between anions made or broken, so its mean needn't be the difference of the mean levels. A carrier counts as spread if under about half of it lies in a sphere of 15 atoms' volume. So small a cell can't hold a shallow, hydrogen-like state. A state with no unpaired electron is spin-restricted. Each method has its own state of each charge, which is the lowest that it found, except that one with a spread carrier has to be 0.7 eV lower to count, and one with a carrier trapped elsewhere 0.5 eV. Charges that weren't tried can be lower, as the film itself can trap further carriers. A bond is any contact within 0.45 Å of the covalent radii's sum that no third atom bridges at over 80°. Formation energies have the Fermi level at the method's own valence edge, and exchange atoms with bcc Na. They leave out what the glass itself gained, where undoing the defect shows a gain. If the Na held all the change, its formal valence would be the charge. An atom's spin or share is that in its Voronoi cell.", "charges_tried": ["+1", "0"], "site": "4 of 6", "place_angstrom": [9.82, 2.72, 3.58], "the_host_cells_atoms_by_number_of_bonds_in_r2scan": {"Al": {"3": 1, "4": 46, "5": 7}, "N": {"3": 2, "4": 48, "5": 4}}, "structure_before_relaxing_made_from_the_r2scan_host": {"lattice_angstrom": [[10.64, 0.032, 0.076], [0.032, 10.43, -0.013], [0.077, -0.012, 10.576]], "positions_angstrom": {"Al1": [0.08, 3.07, 1.51], "Al2": [3.07, 3.38, 2.06], "Al3": [7.61, 7.32, 9.14], "Al4": [1.9, 0.42, 2.37], "Al5": [6.91, 9.7, 7.5], "Al6": [1.07, 4.01, 9.24], "Al7": [3.05, 5.89, 10.3], "Al8": [10.5, 1.34, 9.67], "Al9": [6.31, 9.8, 10.33], "Al10": [8.02, 2.43, 0.24], "Al11": [1.27, 5.25, 1.97], "Al12": [1.9, 6.52, 4.48], "Al13": [4.07, 3.33, 9.37], "Al14": [9.0, 4.56, 8.73], "Al15": [5.57, 10.04, 2.49], "Al16": [0.2, 6.33, 6.88], "Al17": [3.34, 9.03, 0.44], "Al18": [6.84, 1.03, 5.59], "Al19": [6.19, 1.98, 8.67], "Al20": [9.83, 1.32, 5.18], "Al21": [0.32, 9.42, 4.92], "Al22": [7.14, 7.57, 1.67], "Al23": [8.48, 9.58, 3.5], "Al24": [8.55, 4.41, 5.58], "Al25": [6.03, 8.56, 4.52], "Al26": [3.07, 5.5, 7.19], "Al27": [9.64, 6.77, 3.81], "Al28": [3.93, 2.73, 6.53], "Al29": [3.9, 0.07, 8.43], "Al30": [5.58, 2.26, 0.91], "Al31": [10.1, 0.77, 2.19], "Al32": [7.27, 4.97, 2.44], "Al33": [9.98, 9.31, 7.76], "Al34": [0.58, 8.18, 1.86], "Al35": [7.62, 2.28, 3.06], "Al36": [5.61, 3.94, 4.78], "Al37": [4.65, 7.67, 8.6], "Al38": [6.13, 4.9, 7.8], "Al39": [1.31, 8.48, 9.44], "Al40": [6.55, 5.11, 10.47], "Al41": [1.56, 1.09, 7.09], "Al42": [4.76, 6.52, 5.56], "Al43": [9.36, 9.02, 0.22], "Al44": [3.12, 8.49, 3.56], "Al45": [0.72, 3.85, 6.39], "Al46": [4.42, 5.67, 2.53], "Al47": [8.21, 7.48, 5.93], "Al48": [4.45, 10.44, 5.56], "Al49": [2.36, 1.4, 10.29], "Al50": [4.65, 2.03, 3.53], "Al51": [9.65, 6.08, 0.57], "Al52": [1.67, 2.32, 4.13], "Al53": [2.36, 8.47, 6.65], "Al54": [8.63, 2.49, 7.47], "N55": [3.01, 5.25, 1.38], "N56": [9.71, 9.47, 2.03], "N57": [10.6, 0.18, 6.51], "N58": [4.95, 9.48, 0.95], "N59": [7.79, 4.22, 7.28], "N60": [4.72, 4.62, 6.38], "N61": [1.64, 5.47, 5.97], "N62": [10.68, 4.83, 8.02], "N63": [0.83, 1.36, 0.94], "N64": [3.75, 7.24, 6.98], "N65": [3.74, 6.7, 3.94], "N66": [1.8, 8.37, 4.89], "N67": [5.96, 6.11, 1.59], "N68": [8.29, 8.37, 7.62], "N69": [3.0, 1.65, 3.05], "N70": [4.53, 3.91, 3.27], "N71": [0.29, 4.58, 0.42], "N72": [9.78, 2.97, 5.95], "N73": [6.18, 9.81, 5.86], "N74": [5.14, 1.95, 5.31], "N75": [9.07, 2.22, 1.83], "N76": [2.22, 9.07, 2.0], "N77": [7.67, 8.48, 10.61], "N78": [9.43, 6.05, 5.59], "N79": [1.22, 3.64, 2.88], "N80": [6.49, 6.97, 5.33], "N81": [6.93, 3.66, 1.12], "N82": [2.08, 2.57, 5.98], "N83": [2.85, 4.7, 8.9], "N84": [5.98, 6.44, 8.87], "N85": [4.34, 1.9, 8.16], "N86": [7.38, 3.95, 4.11], "N87": [0.79, 7.99, 7.64], "N88": [1.35, 2.11, 8.81], "N89": [9.18, 2.68, 9.31], "N90": [6.01, 1.41, 2.54], "N91": [8.37, 5.76, 9.91], "N92": [7.35, 1.2, 7.38], "N93": [10.2, 10.01, 9.45], "N94": [0.72, 6.65, 3.0], "N95": [8.64, 6.3, 2.25], "N96": [5.84, 3.79, 9.25], "N97": [2.64, 10.11, 9.72], "N98": [5.47, 9.42, 8.65], "N99": [0.48, 0.73, 3.77], "N100": [3.13, 7.59, 9.82], "N101": [10.71, 7.64, 0.24], "N102": [6.7, 1.21, 10.29], "N103": [3.04, 10.24, 6.79], "N104": [3.68, 2.52, 0.43], "N105": [9.35, 8.5, 4.69], "N106": [8.22, 0.94, 4.32], "N107": [6.93, 8.87, 2.96], "N108": [4.47, 9.58, 3.95], "Na109": [9.82, 2.72, 3.58]}}, "gap_in_hse06_ev": 3.6, "gap_in_r2scan_ev": 2.86, "levels": [{"charges": "+1/0", "above_valence_edge_in_hse06_ev": 3.43, "below_conduction_edge_in_hse06_ev": 0.17, "above_valence_edge_in_r2scan_ev": 2.77, "notes_on_hse06": ["Here a carrier lies mainly on the film's atoms beyond the defect's first neighbours at charge 0, in a trap that the film has anyway or that the defect made."]}], "states_in_hse06": [{"charge": "+1", "unpaired_electrons": 0, "lowest_of_the_charges_tried_at_fermi_levels": "below 3.43 eV", "formation_energy_in_r2scan_ev": -0.68, "correction_included_in_hse06_ev": 0.31, "bonds_of_the_added_Na": "N at 2.25, N at 2.50, N at 2.56, N at 2.69, N at 2.73, N at 2.74 Å", "unpaired_electrons_tried_in_either_method": [0], "starts": {"HSE06": 1, "r²SCAN": 7}, "largest_force_ev_per_angstrom": 0.041, "relaxed_positions_of_atoms_that_moved_over_0.15_angstrom": {"Al1": [0.16, 3.03, 1.37], "Al24": [8.43, 4.49, 5.71], "Na109": [9.81, 4.18, 3.64]}}, {"charge": "0", "unpaired_electrons": 1, "carriers": "some trapped elsewhere in the film", "lowest_of_the_charges_tried_at_fermi_levels": "above 3.43 eV", "formation_energy_in_r2scan_ev": 2.08, "bonds_of_the_added_Na": "N at 2.27, N at 2.51, N at 2.54, N at 2.55, N at 2.70, N at 2.76 Å", "atoms_with_most_spin": [{"atom": "Al8", "spin": 0.18, "from_the_added_atom_angstrom": 5.4, "bonds": "N at 1.83, N at 1.92, N at 1.95, N at 2.20 Å"}, {"atom": "Al10", "spin": 0.18, "from_the_added_atom_angstrom": 4.2, "bonds": "N at 1.91, N at 1.92, N at 1.95, N at 2.03 Å"}, {"atom": "Al31", "spin": 0.12, "from_the_added_atom_angstrom": 3.7, "bonds": "N at 1.81, N at 1.84, N at 1.90, N at 2.06 Å"}], "unpaired_electrons_tried_in_either_method": [1], "starts": {"HSE06": 2, "r²SCAN": 12}, "largest_force_ev_per_angstrom": 0.018, "relaxed_positions_of_atoms_that_moved_over_0.15_angstrom": {"Al10": [8.1, 2.3, 0.3], "Al24": [8.42, 4.49, 5.7], "N75": [9.17, 2.43, 2.02], "N93": [10.35, 9.91, 9.4], "Na109": [9.85, 4.2, 3.66]}}]}